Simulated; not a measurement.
{"formula": "Au4InGe", "space_group": "C2/m", "property": "orbital make-up of the electronic states", "method": {"name": "r²SCAN, with Löwdin's projections of the states", "program": "our DFT code", "known_error": "In our tests on 61 crystals, our DFT code and VASP agreed within 0.05 eV on a centre and 1 point on a share nine times in ten, but another choice of orbitals often changes a share by 10 to 60% of itself, and typically moves a centre by 0.1 eV, or by 0.3 for an early metal's d and 0.7 for a metal's p."}, "notes": ["Our DFT code projects the states on free atoms' orbitals, made orthogonal by Löwdin's method, and our own script averages over energy, so counts and shares are approximate.", "A shell's centre is the mean energy of the middle 80% of its filled states, over all its element's atoms, and its marks are the means around their 10% and 90% points. Its count includes its share of the bonds, so a formally empty shell has one too.", "Energies are from the Fermi level, and states are counted down to −12 eV, or −17 for In 5s, In 5p, Ge 4s and Ge 4p. A shell may have gaps between its marks, so its centre is a mean and needn't be a level. Weight in a distant band can pull a mark far out, and the centre too.", "Densities of states are of both spins, and are converged to about 5%, except beside narrow peaks and in dips. Those at the Fermi level are averaged over about 0.1 eV, so beside a steep edge they take in its tail.", "The rest of the states lies in shells that aren't named, such as most elements' outer s, or in no orbital, as between the atoms. Most metals' empty p shells aren't projected on, so their neighbours' counts and shares take in part of that weight.", "These states are calculated without spin–orbit coupling, which would split Au 5d and In 5p."], "values": {"filled_shells": {"Au 5d": {"electrons_per_atom": 9.7, "centre_eV": -4.59, "lower_mark_eV": -6.2, "upper_mark_eV": -2.8}, "In 5s": {"electrons_per_atom": 1.5, "centre_eV": -5.26, "lower_mark_eV": -8.0, "upper_mark_eV": -1.0}, "In 5p": {"electrons_per_atom": 2.0, "centre_eV": -3.63, "lower_mark_eV": -7.0, "upper_mark_eV": -0.5}, "Ge 4s": {"electrons_per_atom": 1.6, "centre_eV": -8.61, "lower_mark_eV": -11.3, "upper_mark_eV": -1.7}, "Ge 4p": {"electrons_per_atom": 2.8, "centre_eV": -4.08, "lower_mark_eV": -7.7, "upper_mark_eV": -0.6}}, "states_at_the_fermi_level_per_eV_per_atom": 0.28, "mean_states_per_eV_per_atom_in_ranges_from_the_fermi_level": {"−1.5 to 0 eV": 0.36, "−0.3 to 0 eV": 0.33, "0 to 0.3 eV": 0.27, "0 to 1.5 eV": 0.3}, "shares_at_the_fermi_level_percent": {"Ge 4p": 25, "In 5p": 21, "Au 5d": 19, "In 5s": 5, "Ge 4s": 5, "the rest": 25}, "states_at_the_fermi_level_per_eV_per_atom_of_its_element": {"Au 5d": 0.08, "In 5s": 0.091, "In 5p": 0.36, "Ge 4s": 0.079, "Ge 4p": 0.42}}, "structure": {"cell": {"a": 10.748, "b": 7.475, "c": 6.096, "beta": 99.39}, "sites": [["Au", "4g", 0, 0.1871, 0], ["Au", "4i", 0.2247, 0, 0.1855], ["Au", "8j", 0.1226, 0.2924, 0.4337], ["In", "4i", 0.1712, 0, 0.7255], ["Ge", "4i", 0.4558, 0, 0.1943]], "relaxed_in": "r²SCAN", "starting_structure": "a calculated one from the Alexandria database"}, "ground_state": {"method": "r²SCAN", "program": "our DFT code", "energy_above_hull_meV_per_atom": 69, "magnetic_order": "none"}, "notes_on_the_results": {"notes": ["Within 1.5 eV of the Fermi level the density of states, per eV and atom and averaged over about 0.1 eV, is highest (0.42) at −1.10 eV. Within 1.5 eV of the Fermi level it is lowest (0.27) at +0.15 eV."]}, "run_times": {"this_property": ["Our DFT code, r²SCAN single point with density of states (12 atoms, 6×6×6 k-mesh, 11×11×11 k-mesh for the density of states): 2.7 min on 16 vCPUs (Intel Xeon)."]}}